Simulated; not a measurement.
{"series": "on several surfaces: ZrCp(NMe₂)₃ binds at X–H and loses NMe₂ as HNMe₂", "what_changes": "the surface", "about": "These values are gathered from the members' own records, and the series may have further members that aren't given here. A pair of members is compared in the methods that have both. The methods disagree on it if two put it in opposite orders, each by more than any stated margin, and it's otherwise too close to tell if one is within that margin. Signs are counted likewise. A percentage is null where the mean size is within the margin. Agreement between methods doesn't show that they're right.", "quantities": [{"quantity": "the barrier from the lowest earlier minimum on the surface to the saddle, in eV", "methods_and_checks": [{"for": ["Si(100)-(2×1), with one NH₂ and one H on each dimer, and every NH₂ on the same side of the row", "Si(100)-(2×1), with one OH and one H on each dimer, and every OH on the same side of the row", "α-cristobalite SiO₂(101) with 4.9 NH₂ per nm²"], "about": "Plane-wave PAW DFT on slabs in VASP 6.6.1, with no zero-point terms. A learned potential proposed the structures, r²SCAN+rVV10 converged them, and any other method is a single point on those. This sort of step missed our check against measurements. Against 4 measured apparent activation energies, of silanes with silica's OH and of water with Al–CH₃, with zero-point terms added, r²SCAN+rVV10 was off by 0.27 eV on average (31% of their mean size), and too low in 2. On the same structures the error was 0.26 eV (30%) in HSE06-D3(BJ), 0.28 eV (33%) in rev-vdW-DF2, 0.48 eV (56%) in RPBE. Of 5 differences over 0.3 eV between those cases, r²SCAN+rVV10 had the right sign in 3, and was off by 0.45 eV (55%) on average. One reference was measured in supercritical CO₂, and one is our slope through two measured rates. No barrier of a metal precursor, or on a nitride, was checked. As a rough test of energies, one molecule's ligand exchanges in r²SCAN+rVV10 released this share of a whole cycle's measured heat, which includes the film's condensation: 72% for Al₂O₃. These checks, and any counts of repeated searches, are from calculations in our DFT code, another code. On our DFT code's structures for 81 cases, VASP's barriers and energies differed from that code's by a mean 0.016 eV in r²SCAN+rVV10 (1.4% of their mean size), by 0.009 eV or less in HSE06-D3(BJ) and RPBE (under 1%), and by 0.031 eV in rev-vdW-DF2 (3%). In the 38 quickest of 64 cases that were repeated whole, r²SCAN+rVV10's values differed by a median 0.013 eV (1%). But three of those searches ended with another path or site, and had values up to fourfold, or 1.5 eV, apart. RPBE has no dispersion term, so can put a state that dispersion binds, as it does a large adsorbed molecule, far too high. The methods' agreement is therefore also counted without it. A value “on a cluster” is a hybrid's on the slab, corrected to the named method on a cluster that is cut from it, and so isn't independent of that hybrid's."}, {"for": ["Si(111), with one H on each top Si atom"], "about": "Plane-wave PAW DFT on slabs in VASP 6.6.1, with no zero-point terms. A learned potential proposed the structures, r²SCAN+rVV10 converged them, and any other method is a single point on those. This sort of step hasn't been checked against measurements. Where 17 of our saddles' energies from the gas were set against experiments, mostly for small molecules on silicon and metals, r²SCAN+rVV10 was off by 0.38 eV on average (70% of their mean size), and too low in 16. On the same structures the error was 0.30 eV (55%) in rev-vdW-DF2, 0.28 eV (51%) in RPBE. These checks, and any counts of repeated searches, are from calculations in our DFT code, another code. On our DFT code's structures for 81 cases, VASP's barriers and energies differed from that code's by a mean 0.016 eV in r²SCAN+rVV10 (1.4% of their mean size), by 0.009 eV or less in HSE06-D3(BJ) and RPBE (under 1%), and by 0.031 eV in rev-vdW-DF2 (3%). In the 38 quickest of 64 cases that were repeated whole, r²SCAN+rVV10's values differed by a median 0.013 eV (1%). But three of those searches ended with another path or site, and had values up to fourfold, or 1.5 eV, apart. RPBE has no dispersion term, so can put a state that dispersion binds, as it does a large adsorbed molecule, far too high. The methods' agreement is therefore also counted without it."}, {"for": ["amorphous InGaZnO₄ with 6.9 OH per nm²", "amorphous SiO₂ with 4.1 OH per nm²"], "about": "Plane-wave PAW DFT on slabs in VASP 6.6.1, with no zero-point terms. A learned potential proposed the structures, r²SCAN+rVV10 converged them, and any other method is a single point on those. This sort of step missed our check against measurements. Against 4 measured apparent activation energies, of silanes with silica's OH and of water with Al–CH₃, with zero-point terms added, r²SCAN+rVV10 was off by 0.27 eV on average (31% of their mean size), and too low in 2. On the same structures the error was 0.26 eV (30%) in HSE06-D3(BJ), 0.28 eV (33%) in rev-vdW-DF2, 0.48 eV (56%) in RPBE. Of 5 differences over 0.3 eV between those cases, r²SCAN+rVV10 had the right sign in 3, and was off by 0.45 eV (55%) on average. One reference was measured in supercritical CO₂, and one is our slope through two measured rates. No barrier of a metal precursor, or on a nitride, was checked. As a rough test of energies, one molecule's ligand exchanges in r²SCAN+rVV10 released this share of a whole cycle's measured heat, which includes the film's condensation: 72% for Al₂O₃. These checks, and any counts of repeated searches, are from calculations in our DFT code, another code. On our DFT code's structures for 81 cases, VASP's barriers and energies differed from that code's by a mean 0.016 eV in r²SCAN+rVV10 (1.4% of their mean size), by 0.009 eV or less in HSE06-D3(BJ) and RPBE (under 1%), and by 0.031 eV in rev-vdW-DF2 (3%). In the 38 quickest of 64 cases that were repeated whole, r²SCAN+rVV10's values differed by a median 0.013 eV (1%). But three of those searches ended with another path or site, and had values up to fourfold, or 1.5 eV, apart. RPBE has no dispersion term, so can put a state that dispersion binds, as it does a large adsorbed molecule, far too high. The methods' agreement is therefore also counted without it."}], "members": [{"member": "Si(100)-(2×1), with one NH₂ and one H on each dimer, and every NH₂ on the same side of the row", "r²SCAN+rVV10": 0.4, "HSE06-D3(BJ)": 0.48, "rev-vdW-DF2": 0.44, "RPBE": 1.28, "ωB97M-V on a cluster": 0.49}, {"member": "Si(100)-(2×1), with one OH and one H on each dimer, and every OH on the same side of the row", "note": "Its own record lists a doubt. Its saddle is very loose, or another motion's.", "r²SCAN+rVV10": 0.05, "HSE06-D3(BJ)": 0.05, "rev-vdW-DF2": 0.08, "RPBE": 0.25, "ωB97M-V on a cluster": 0.04}, {"member": "Si(111), with one H on each top Si atom", "note": "No path was found."}, {"member": "amorphous InGaZnO₄ with 6.9 OH per nm²", "note": "Its own record lists a doubt. It lies at whichever site of one amorphous patch its own search chose, so a difference from another member can be that of their sites.", "r²SCAN+rVV10": 1.21, "HSE06-D3(BJ)": 1.22, "rev-vdW-DF2": 1.08, "RPBE": 0.52}, {"member": "amorphous SiO₂ with 4.1 OH per nm²", "note": "Only a later part of the step has a saddle."}, {"member": "α-cristobalite SiO₂(101) with 4.9 NH₂ per nm²", "r²SCAN+rVV10": 0.43, "HSE06-D3(BJ)": 0.49, "rev-vdW-DF2": 0.47, "RPBE": 0.96, "ωB97M-V on a cluster": 0.52}], "agreement": {"margin": 0.03, "all methods but RPBE and ωB97M-V on a cluster": {"on_each_member's_sign": {"agree": 4, "disagree": 0}, "on_each_pair's_order": {"agree": 5, "disagree": 0, "too_close_to_tell": 1}}, "all methods": {"on_each_member's_sign": {"agree": 4, "disagree": 0}, "on_each_pair's_order": {"agree": 3, "disagree": 2, "too_close_to_tell": 1}}, "HSE06-D3(BJ) against r²SCAN+rVV10": {"on_each_member's_sign": {"agree": 4, "disagree": 0}, "on_each_pair's_order": {"agree": 5, "disagree": 0, "too_close_to_tell": 1}, "mean_difference": 0.0375, "mean_absolute_difference_as_percent_of_the_mean_size": 7.2, "mean_absolute_difference_in_changes_between_members_as_percent_of_their_mean_size": 8.3}, "rev-vdW-DF2 against r²SCAN+rVV10": {"on_each_member's_sign": {"agree": 4, "disagree": 0}, "on_each_pair's_order": {"agree": 5, "disagree": 0, "too_close_to_tell": 1}, "mean_difference": -0.005, "mean_absolute_difference_as_percent_of_the_mean_size": 11.5, "mean_absolute_difference_in_changes_between_members_as_percent_of_their_mean_size": 14.8}, "RPBE against r²SCAN+rVV10": {"on_each_member's_sign": {"agree": 4, "disagree": 0}, "on_each_pair's_order": {"agree": 3, "disagree": 2, "too_close_to_tell": 1}, "mean_difference": 0.23, "mean_absolute_difference_as_percent_of_the_mean_size": 110.0, "mean_absolute_difference_in_changes_between_members_as_percent_of_their_mean_size": 143.6}, "ωB97M-V on a cluster against r²SCAN+rVV10": {"on_each_member's_sign": {"agree": 3, "disagree": 0}, "on_each_pair's_order": {"agree": 2, "disagree": 0, "too_close_to_tell": 1}, "mean_difference": 0.0567, "mean_absolute_difference_as_percent_of_the_mean_size": 21.6, "mean_absolute_difference_in_changes_between_members_as_percent_of_their_mean_size": 26.3}}}, {"quantity": "the largest rise on the whole way from the reactants to the products, any desorption included, in eV", "methods_and_checks": [{"for": ["Si(100)-(2×1), with one NH₂ and one H on each dimer, and every NH₂ on the same side of the row", "Si(100)-(2×1), with one OH and one H on each dimer, and every OH on the same side of the row", "α-cristobalite SiO₂(101) with 4.9 NH₂ per nm²"], "about": "Plane-wave PAW DFT on slabs in VASP 6.6.1, with no zero-point terms. A learned potential proposed the structures, r²SCAN+rVV10 converged them, and any other method is a single point on those. This sort of step missed our check against measurements. Against 4 measured apparent activation energies, of silanes with silica's OH and of water with Al–CH₃, with zero-point terms added, r²SCAN+rVV10 was off by 0.27 eV on average (31% of their mean size), and too low in 2. On the same structures the error was 0.26 eV (30%) in HSE06-D3(BJ), 0.28 eV (33%) in rev-vdW-DF2, 0.48 eV (56%) in RPBE. Of 5 differences over 0.3 eV between those cases, r²SCAN+rVV10 had the right sign in 3, and was off by 0.45 eV (55%) on average. One reference was measured in supercritical CO₂, and one is our slope through two measured rates. No barrier of a metal precursor, or on a nitride, was checked. As a rough test of energies, one molecule's ligand exchanges in r²SCAN+rVV10 released this share of a whole cycle's measured heat, which includes the film's condensation: 72% for Al₂O₃. These checks, and any counts of repeated searches, are from calculations in our DFT code, another code. On our DFT code's structures for 81 cases, VASP's barriers and energies differed from that code's by a mean 0.016 eV in r²SCAN+rVV10 (1.4% of their mean size), by 0.009 eV or less in HSE06-D3(BJ) and RPBE (under 1%), and by 0.031 eV in rev-vdW-DF2 (3%). In the 38 quickest of 64 cases that were repeated whole, r²SCAN+rVV10's values differed by a median 0.013 eV (1%). But three of those searches ended with another path or site, and had values up to fourfold, or 1.5 eV, apart. RPBE has no dispersion term, so can put a state that dispersion binds, as it does a large adsorbed molecule, far too high. The methods' agreement is therefore also counted without it. A value “on a cluster” is a hybrid's on the slab, corrected to the named method on a cluster that is cut from it, and so isn't independent of that hybrid's."}, {"for": ["Si(111), with one H on each top Si atom"], "about": "Plane-wave PAW DFT on slabs in VASP 6.6.1, with no zero-point terms. A learned potential proposed the structures, r²SCAN+rVV10 converged them, and any other method is a single point on those. This sort of step hasn't been checked against measurements. Where 17 of our saddles' energies from the gas were set against experiments, mostly for small molecules on silicon and metals, r²SCAN+rVV10 was off by 0.38 eV on average (70% of their mean size), and too low in 16. On the same structures the error was 0.30 eV (55%) in rev-vdW-DF2, 0.28 eV (51%) in RPBE. These checks, and any counts of repeated searches, are from calculations in our DFT code, another code. On our DFT code's structures for 81 cases, VASP's barriers and energies differed from that code's by a mean 0.016 eV in r²SCAN+rVV10 (1.4% of their mean size), by 0.009 eV or less in HSE06-D3(BJ) and RPBE (under 1%), and by 0.031 eV in rev-vdW-DF2 (3%). In the 38 quickest of 64 cases that were repeated whole, r²SCAN+rVV10's values differed by a median 0.013 eV (1%). But three of those searches ended with another path or site, and had values up to fourfold, or 1.5 eV, apart. RPBE has no dispersion term, so can put a state that dispersion binds, as it does a large adsorbed molecule, far too high. The methods' agreement is therefore also counted without it."}, {"for": ["amorphous InGaZnO₄ with 6.9 OH per nm²", "amorphous SiO₂ with 4.1 OH per nm²"], "about": "Plane-wave PAW DFT on slabs in VASP 6.6.1, with no zero-point terms. A learned potential proposed the structures, r²SCAN+rVV10 converged them, and any other method is a single point on those. This sort of step missed our check against measurements. Against 4 measured apparent activation energies, of silanes with silica's OH and of water with Al–CH₃, with zero-point terms added, r²SCAN+rVV10 was off by 0.27 eV on average (31% of their mean size), and too low in 2. On the same structures the error was 0.26 eV (30%) in HSE06-D3(BJ), 0.28 eV (33%) in rev-vdW-DF2, 0.48 eV (56%) in RPBE. Of 5 differences over 0.3 eV between those cases, r²SCAN+rVV10 had the right sign in 3, and was off by 0.45 eV (55%) on average. One reference was measured in supercritical CO₂, and one is our slope through two measured rates. No barrier of a metal precursor, or on a nitride, was checked. As a rough test of energies, one molecule's ligand exchanges in r²SCAN+rVV10 released this share of a whole cycle's measured heat, which includes the film's condensation: 72% for Al₂O₃. These checks, and any counts of repeated searches, are from calculations in our DFT code, another code. On our DFT code's structures for 81 cases, VASP's barriers and energies differed from that code's by a mean 0.016 eV in r²SCAN+rVV10 (1.4% of their mean size), by 0.009 eV or less in HSE06-D3(BJ) and RPBE (under 1%), and by 0.031 eV in rev-vdW-DF2 (3%). In the 38 quickest of 64 cases that were repeated whole, r²SCAN+rVV10's values differed by a median 0.013 eV (1%). But three of those searches ended with another path or site, and had values up to fourfold, or 1.5 eV, apart. RPBE has no dispersion term, so can put a state that dispersion binds, as it does a large adsorbed molecule, far too high. The methods' agreement is therefore also counted without it."}], "members": [{"member": "Si(100)-(2×1), with one NH₂ and one H on each dimer, and every NH₂ on the same side of the row", "r²SCAN+rVV10": 0.4, "HSE06-D3(BJ)": 0.48, "rev-vdW-DF2": 0.44, "RPBE": 1.73, "ωB97M-V on a cluster": 0.49}, {"member": "Si(100)-(2×1), with one OH and one H on each dimer, and every OH on the same side of the row", "note": "Its own record lists a doubt.", "r²SCAN+rVV10": 0.31, "HSE06-D3(BJ)": 0.15, "rev-vdW-DF2": 0.23, "RPBE": 0.59, "ωB97M-V on a cluster": 0.25}, {"member": "Si(111), with one H on each top Si atom", "note": "No path was found."}, {"member": "amorphous InGaZnO₄ with 6.9 OH per nm²", "note": "Its own record lists a doubt. It lies at whichever site of one amorphous patch its own search chose, so a difference from another member can be that of their sites.", "r²SCAN+rVV10": 1.21, "HSE06-D3(BJ)": 1.22, "rev-vdW-DF2": 1.08, "RPBE": 0.81}, {"member": "amorphous SiO₂ with 4.1 OH per nm²", "note": "Only a later part of the step has a saddle."}, {"member": "α-cristobalite SiO₂(101) with 4.9 NH₂ per nm²", "r²SCAN+rVV10": 0.43, "HSE06-D3(BJ)": 0.49, "rev-vdW-DF2": 0.47, "RPBE": 1.53, "ωB97M-V on a cluster": 0.52}], "agreement": {"margin": 0.03, "all methods but RPBE and ωB97M-V on a cluster": {"on_each_member's_sign": {"agree": 4, "disagree": 0}, "on_each_pair's_order": {"agree": 5, "disagree": 0, "too_close_to_tell": 1}}, "all methods": {"on_each_member's_sign": {"agree": 4, "disagree": 0}, "on_each_pair's_order": {"agree": 3, "disagree": 2, "too_close_to_tell": 1}}, "HSE06-D3(BJ) against r²SCAN+rVV10": {"on_each_member's_sign": {"agree": 4, "disagree": 0}, "on_each_pair's_order": {"agree": 5, "disagree": 0, "too_close_to_tell": 1}, "mean_difference": -0.0025, "mean_absolute_difference_as_percent_of_the_mean_size": 13.2, "mean_absolute_difference_in_changes_between_members_as_percent_of_their_mean_size": 28.2}, "rev-vdW-DF2 against r²SCAN+rVV10": {"on_each_member's_sign": {"agree": 4, "disagree": 0}, "on_each_pair's_order": {"agree": 5, "disagree": 0, "too_close_to_tell": 1}, "mean_difference": -0.0325, "mean_absolute_difference_as_percent_of_the_mean_size": 12.3, "mean_absolute_difference_in_changes_between_members_as_percent_of_their_mean_size": 23.1}, "RPBE against r²SCAN+rVV10": {"on_each_member's_sign": {"agree": 4, "disagree": 0}, "on_each_pair's_order": {"agree": 3, "disagree": 2, "too_close_to_tell": 1}, "mean_difference": 0.578, "mean_absolute_difference_as_percent_of_the_mean_size": 132.3, "mean_absolute_difference_in_changes_between_members_as_percent_of_their_mean_size": 220.1}, "ωB97M-V on a cluster against r²SCAN+rVV10": {"on_each_member's_sign": {"agree": 3, "disagree": 0}, "on_each_pair's_order": {"agree": 2, "disagree": 0, "too_close_to_tell": 1}, "mean_difference": 0.04, "mean_absolute_difference_as_percent_of_the_mean_size": 21.1, "mean_absolute_difference_in_changes_between_members_as_percent_of_their_mean_size": 125.0}}}, {"quantity": "the saddle's energy from the gas, in eV", "methods_and_checks": [{"for": ["Si(100)-(2×1), with one NH₂ and one H on each dimer, and every NH₂ on the same side of the row", "Si(100)-(2×1), with one OH and one H on each dimer, and every OH on the same side of the row", "α-cristobalite SiO₂(101) with 4.9 NH₂ per nm²"], "about": "Plane-wave PAW DFT on slabs in VASP 6.6.1, with no zero-point terms. A learned potential proposed the structures, r²SCAN+rVV10 converged them, and any other method is a single point on those. This sort of step missed our check against measurements. Against 4 measured apparent activation energies, of silanes with silica's OH and of water with Al–CH₃, with zero-point terms added, r²SCAN+rVV10 was off by 0.27 eV on average (31% of their mean size), and too low in 2. On the same structures the error was 0.26 eV (30%) in HSE06-D3(BJ), 0.28 eV (33%) in rev-vdW-DF2, 0.48 eV (56%) in RPBE. Of 5 differences over 0.3 eV between those cases, r²SCAN+rVV10 had the right sign in 3, and was off by 0.45 eV (55%) on average. One reference was measured in supercritical CO₂, and one is our slope through two measured rates. No barrier of a metal precursor, or on a nitride, was checked. As a rough test of energies, one molecule's ligand exchanges in r²SCAN+rVV10 released this share of a whole cycle's measured heat, which includes the film's condensation: 72% for Al₂O₃. These checks, and any counts of repeated searches, are from calculations in our DFT code, another code. On our DFT code's structures for 81 cases, VASP's barriers and energies differed from that code's by a mean 0.016 eV in r²SCAN+rVV10 (1.4% of their mean size), by 0.009 eV or less in HSE06-D3(BJ) and RPBE (under 1%), and by 0.031 eV in rev-vdW-DF2 (3%). In the 38 quickest of 64 cases that were repeated whole, r²SCAN+rVV10's values differed by a median 0.013 eV (1%). But three of those searches ended with another path or site, and had values up to fourfold, or 1.5 eV, apart. RPBE has no dispersion term, so can put a state that dispersion binds, as it does a large adsorbed molecule, far too high. The methods' agreement is therefore also counted without it. A value “on a cluster” is a hybrid's on the slab, corrected to the named method on a cluster that is cut from it, and so isn't independent of that hybrid's."}, {"for": ["Si(111), with one H on each top Si atom"], "about": "Plane-wave PAW DFT on slabs in VASP 6.6.1, with no zero-point terms. A learned potential proposed the structures, r²SCAN+rVV10 converged them, and any other method is a single point on those. This sort of step hasn't been checked against measurements. Where 17 of our saddles' energies from the gas were set against experiments, mostly for small molecules on silicon and metals, r²SCAN+rVV10 was off by 0.38 eV on average (70% of their mean size), and too low in 16. On the same structures the error was 0.30 eV (55%) in rev-vdW-DF2, 0.28 eV (51%) in RPBE. These checks, and any counts of repeated searches, are from calculations in our DFT code, another code. On our DFT code's structures for 81 cases, VASP's barriers and energies differed from that code's by a mean 0.016 eV in r²SCAN+rVV10 (1.4% of their mean size), by 0.009 eV or less in HSE06-D3(BJ) and RPBE (under 1%), and by 0.031 eV in rev-vdW-DF2 (3%). In the 38 quickest of 64 cases that were repeated whole, r²SCAN+rVV10's values differed by a median 0.013 eV (1%). But three of those searches ended with another path or site, and had values up to fourfold, or 1.5 eV, apart. RPBE has no dispersion term, so can put a state that dispersion binds, as it does a large adsorbed molecule, far too high. The methods' agreement is therefore also counted without it."}, {"for": ["amorphous InGaZnO₄ with 6.9 OH per nm²", "amorphous SiO₂ with 4.1 OH per nm²"], "about": "Plane-wave PAW DFT on slabs in VASP 6.6.1, with no zero-point terms. A learned potential proposed the structures, r²SCAN+rVV10 converged them, and any other method is a single point on those. This sort of step missed our check against measurements. Against 4 measured apparent activation energies, of silanes with silica's OH and of water with Al–CH₃, with zero-point terms added, r²SCAN+rVV10 was off by 0.27 eV on average (31% of their mean size), and too low in 2. On the same structures the error was 0.26 eV (30%) in HSE06-D3(BJ), 0.28 eV (33%) in rev-vdW-DF2, 0.48 eV (56%) in RPBE. Of 5 differences over 0.3 eV between those cases, r²SCAN+rVV10 had the right sign in 3, and was off by 0.45 eV (55%) on average. One reference was measured in supercritical CO₂, and one is our slope through two measured rates. No barrier of a metal precursor, or on a nitride, was checked. As a rough test of energies, one molecule's ligand exchanges in r²SCAN+rVV10 released this share of a whole cycle's measured heat, which includes the film's condensation: 72% for Al₂O₃. These checks, and any counts of repeated searches, are from calculations in our DFT code, another code. On our DFT code's structures for 81 cases, VASP's barriers and energies differed from that code's by a mean 0.016 eV in r²SCAN+rVV10 (1.4% of their mean size), by 0.009 eV or less in HSE06-D3(BJ) and RPBE (under 1%), and by 0.031 eV in rev-vdW-DF2 (3%). In the 38 quickest of 64 cases that were repeated whole, r²SCAN+rVV10's values differed by a median 0.013 eV (1%). But three of those searches ended with another path or site, and had values up to fourfold, or 1.5 eV, apart. RPBE has no dispersion term, so can put a state that dispersion binds, as it does a large adsorbed molecule, far too high. The methods' agreement is therefore also counted without it."}], "members": [{"member": "Si(100)-(2×1), with one NH₂ and one H on each dimer, and every NH₂ on the same side of the row", "r²SCAN+rVV10": -0.36, "HSE06-D3(BJ)": -0.33, "rev-vdW-DF2": -0.26, "RPBE": 1.73, "ωB97M-V on a cluster": -0.31}, {"member": "Si(100)-(2×1), with one OH and one H on each dimer, and every OH on the same side of the row", "note": "Its own record lists a doubt. Its saddle is very loose, or another motion's.", "r²SCAN+rVV10": -1.07, "HSE06-D3(BJ)": -1.09, "rev-vdW-DF2": -1.04, "RPBE": 0.59, "ωB97M-V on a cluster": -1.02}, {"member": "Si(111), with one H on each top Si atom", "note": "No path was found."}, {"member": "amorphous InGaZnO₄ with 6.9 OH per nm²", "note": "Its own record lists a doubt. It lies at whichever site of one amorphous patch its own search chose, so a difference from another member can be that of their sites.", "r²SCAN+rVV10": -1.43, "HSE06-D3(BJ)": -1.33, "rev-vdW-DF2": -1.18, "RPBE": 0.81}, {"member": "amorphous SiO₂ with 4.1 OH per nm²", "note": "Only a later part of the step has a saddle."}, {"member": "α-cristobalite SiO₂(101) with 4.9 NH₂ per nm²", "r²SCAN+rVV10": -0.5, "HSE06-D3(BJ)": -0.47, "rev-vdW-DF2": -0.34, "RPBE": 1.53, "ωB97M-V on a cluster": -0.44}], "agreement": {"margin": 0.03, "all methods but RPBE and ωB97M-V on a cluster": {"on_each_member's_sign": {"agree": 4, "disagree": 0}, "on_each_pair's_order": {"agree": 6, "disagree": 0}}, "all methods": {"on_each_member's_sign": {"agree": 0, "disagree": 4}, "on_each_pair's_order": {"agree": 5, "disagree": 1}}, "HSE06-D3(BJ) against r²SCAN+rVV10": {"on_each_member's_sign": {"agree": 4, "disagree": 0}, "on_each_pair's_order": {"agree": 6, "disagree": 0}, "mean_difference": 0.035, "mean_absolute_difference_as_percent_of_the_mean_size": 5.4, "mean_absolute_difference_in_changes_between_members_as_percent_of_their_mean_size": 9.5}, "rev-vdW-DF2 against r²SCAN+rVV10": {"on_each_member's_sign": {"agree": 4, "disagree": 0}, "on_each_pair's_order": {"agree": 6, "disagree": 0}, "mean_difference": 0.135, "mean_absolute_difference_as_percent_of_the_mean_size": 16.1, "mean_absolute_difference_in_changes_between_members_as_percent_of_their_mean_size": 19.0}, "RPBE against r²SCAN+rVV10": {"on_each_member's_sign": {"agree": 0, "disagree": 4}, "on_each_pair's_order": {"agree": 5, "disagree": 1}, "mean_difference": 2.0, "mean_absolute_difference_as_percent_of_the_mean_size": 238.7, "mean_absolute_difference_in_changes_between_members_as_percent_of_their_mean_size": 47.6}, "ωB97M-V on a cluster against r²SCAN+rVV10": {"on_each_member's_sign": {"agree": 3, "disagree": 0}, "on_each_pair's_order": {"agree": 3, "disagree": 0}, "mean_difference": 0.0533, "mean_absolute_difference_as_percent_of_the_mean_size": 8.3, "mean_absolute_difference_in_changes_between_members_as_percent_of_their_mean_size": 1.4}}}, {"quantity": "the adsorption energy, in eV", "methods_and_checks": [{"for": ["Si(100)-(2×1), with one NH₂ and one H on each dimer, and every NH₂ on the same side of the row", "Si(100)-(2×1), with one OH and one H on each dimer, and every OH on the same side of the row", "α-cristobalite SiO₂(101) with 4.9 NH₂ per nm²"], "about": "Plane-wave PAW DFT on slabs in VASP 6.6.1, with no zero-point terms. A learned potential proposed the structures, r²SCAN+rVV10 converged them, and any other method is a single point on those. This sort of step missed our check against measurements. Against 4 measured apparent activation energies, of silanes with silica's OH and of water with Al–CH₃, with zero-point terms added, r²SCAN+rVV10 was off by 0.27 eV on average (31% of their mean size), and too low in 2. On the same structures the error was 0.26 eV (30%) in HSE06-D3(BJ), 0.28 eV (33%) in rev-vdW-DF2, 0.48 eV (56%) in RPBE. Of 5 differences over 0.3 eV between those cases, r²SCAN+rVV10 had the right sign in 3, and was off by 0.45 eV (55%) on average. One reference was measured in supercritical CO₂, and one is our slope through two measured rates. No barrier of a metal precursor, or on a nitride, was checked. As a rough test of energies, one molecule's ligand exchanges in r²SCAN+rVV10 released this share of a whole cycle's measured heat, which includes the film's condensation: 72% for Al₂O₃. These checks, and any counts of repeated searches, are from calculations in our DFT code, another code. On our DFT code's structures for 81 cases, VASP's barriers and energies differed from that code's by a mean 0.016 eV in r²SCAN+rVV10 (1.4% of their mean size), by 0.009 eV or less in HSE06-D3(BJ) and RPBE (under 1%), and by 0.031 eV in rev-vdW-DF2 (3%). In the 38 quickest of 64 cases that were repeated whole, r²SCAN+rVV10's values differed by a median 0.013 eV (1%). But three of those searches ended with another path or site, and had values up to fourfold, or 1.5 eV, apart. RPBE has no dispersion term, so can put a state that dispersion binds, as it does a large adsorbed molecule, far too high. The methods' agreement is therefore also counted without it. A value “on a cluster” is a hybrid's on the slab, corrected to the named method on a cluster that is cut from it, and so isn't independent of that hybrid's."}, {"for": ["Si(111), with one H on each top Si atom"], "about": "Plane-wave PAW DFT on slabs in VASP 6.6.1, with no zero-point terms. A learned potential proposed the structures, r²SCAN+rVV10 converged them, and any other method is a single point on those. This sort of step hasn't been checked against measurements. Where 17 of our saddles' energies from the gas were set against experiments, mostly for small molecules on silicon and metals, r²SCAN+rVV10 was off by 0.38 eV on average (70% of their mean size), and too low in 16. On the same structures the error was 0.30 eV (55%) in rev-vdW-DF2, 0.28 eV (51%) in RPBE. These checks, and any counts of repeated searches, are from calculations in our DFT code, another code. On our DFT code's structures for 81 cases, VASP's barriers and energies differed from that code's by a mean 0.016 eV in r²SCAN+rVV10 (1.4% of their mean size), by 0.009 eV or less in HSE06-D3(BJ) and RPBE (under 1%), and by 0.031 eV in rev-vdW-DF2 (3%). In the 38 quickest of 64 cases that were repeated whole, r²SCAN+rVV10's values differed by a median 0.013 eV (1%). But three of those searches ended with another path or site, and had values up to fourfold, or 1.5 eV, apart. RPBE has no dispersion term, so can put a state that dispersion binds, as it does a large adsorbed molecule, far too high. The methods' agreement is therefore also counted without it."}, {"for": ["amorphous InGaZnO₄ with 6.9 OH per nm²", "amorphous SiO₂ with 4.1 OH per nm²"], "about": "Plane-wave PAW DFT on slabs in VASP 6.6.1, with no zero-point terms. A learned potential proposed the structures, r²SCAN+rVV10 converged them, and any other method is a single point on those. This sort of step missed our check against measurements. Against 4 measured apparent activation energies, of silanes with silica's OH and of water with Al–CH₃, with zero-point terms added, r²SCAN+rVV10 was off by 0.27 eV on average (31% of their mean size), and too low in 2. On the same structures the error was 0.26 eV (30%) in HSE06-D3(BJ), 0.28 eV (33%) in rev-vdW-DF2, 0.48 eV (56%) in RPBE. Of 5 differences over 0.3 eV between those cases, r²SCAN+rVV10 had the right sign in 3, and was off by 0.45 eV (55%) on average. One reference was measured in supercritical CO₂, and one is our slope through two measured rates. No barrier of a metal precursor, or on a nitride, was checked. As a rough test of energies, one molecule's ligand exchanges in r²SCAN+rVV10 released this share of a whole cycle's measured heat, which includes the film's condensation: 72% for Al₂O₃. These checks, and any counts of repeated searches, are from calculations in our DFT code, another code. On our DFT code's structures for 81 cases, VASP's barriers and energies differed from that code's by a mean 0.016 eV in r²SCAN+rVV10 (1.4% of their mean size), by 0.009 eV or less in HSE06-D3(BJ) and RPBE (under 1%), and by 0.031 eV in rev-vdW-DF2 (3%). In the 38 quickest of 64 cases that were repeated whole, r²SCAN+rVV10's values differed by a median 0.013 eV (1%). But three of those searches ended with another path or site, and had values up to fourfold, or 1.5 eV, apart. RPBE has no dispersion term, so can put a state that dispersion binds, as it does a large adsorbed molecule, far too high. The methods' agreement is therefore also counted without it."}], "members": [{"member": "Si(100)-(2×1), with one NH₂ and one H on each dimer, and every NH₂ on the same side of the row", "r²SCAN+rVV10": -0.76, "HSE06-D3(BJ)": -0.82, "rev-vdW-DF2": -0.7, "RPBE": 0.45, "ωB97M-V on a cluster": -0.8}, {"member": "Si(100)-(2×1), with one OH and one H on each dimer, and every OH on the same side of the row", "note": "Its own record lists a doubt.", "r²SCAN+rVV10": -1.09, "HSE06-D3(BJ)": -1.11, "rev-vdW-DF2": -1.06, "RPBE": 0.33, "ωB97M-V on a cluster": -1.06}, {"member": "Si(111), with one H on each top Si atom", "r²SCAN+rVV10": -0.6, "HSE06-D3(BJ)": -0.74, "rev-vdW-DF2": -0.62, "RPBE": 0.44}, {"member": "amorphous InGaZnO₄ with 6.9 OH per nm²", "note": "Its own record lists a doubt. It lies at whichever site of one amorphous patch its own search chose, so a difference from another member can be that of their sites.", "r²SCAN+rVV10": -2.64, "HSE06-D3(BJ)": -2.55, "rev-vdW-DF2": -2.26, "RPBE": 0.29}, {"member": "amorphous SiO₂ with 4.1 OH per nm²", "note": "Its value was withheld."}, {"member": "α-cristobalite SiO₂(101) with 4.9 NH₂ per nm²", "r²SCAN+rVV10": -0.93, "HSE06-D3(BJ)": -0.96, "rev-vdW-DF2": -0.81, "RPBE": 0.57, "ωB97M-V on a cluster": -0.96}], "agreement": {"margin": 0.03, "all methods but RPBE and ωB97M-V on a cluster": {"on_each_member's_sign": {"agree": 5, "disagree": 0}, "on_each_pair's_order": {"agree": 10, "disagree": 0}}, "all methods": {"on_each_member's_sign": {"agree": 0, "disagree": 5}, "on_each_pair's_order": {"agree": 7, "disagree": 2, "too_close_to_tell": 1}}, "HSE06-D3(BJ) against r²SCAN+rVV10": {"on_each_member's_sign": {"agree": 5, "disagree": 0}, "on_each_pair's_order": {"agree": 10, "disagree": 0}, "mean_difference": -0.032, "mean_absolute_difference_as_percent_of_the_mean_size": 5.6, "mean_absolute_difference_in_changes_between_members_as_percent_of_their_mean_size": 11.3}, "rev-vdW-DF2 against r²SCAN+rVV10": {"on_each_member's_sign": {"agree": 5, "disagree": 0}, "on_each_pair's_order": {"agree": 10, "disagree": 0}, "mean_difference": 0.114, "mean_absolute_difference_as_percent_of_the_mean_size": 10.1, "mean_absolute_difference_in_changes_between_members_as_percent_of_their_mean_size": 20.2}, "RPBE against r²SCAN+rVV10": {"on_each_member's_sign": {"agree": 0, "disagree": 5}, "on_each_pair's_order": {"agree": 7, "disagree": 2, "too_close_to_tell": 1}, "mean_difference": 1.62, "mean_absolute_difference_as_percent_of_the_mean_size": 134.6, "mean_absolute_difference_in_changes_between_members_as_percent_of_their_mean_size": 92.3}, "ωB97M-V on a cluster against r²SCAN+rVV10": {"on_each_member's_sign": {"agree": 3, "disagree": 0}, "on_each_pair's_order": {"agree": 3, "disagree": 0}, "mean_difference": -0.0133, "mean_absolute_difference_as_percent_of_the_mean_size": 3.6, "mean_absolute_difference_in_changes_between_members_as_percent_of_their_mean_size": 21.2}}}, {"quantity": "the reaction energy, in eV", "methods_and_checks": [{"for": ["Si(100)-(2×1), with one NH₂ and one H on each dimer, and every NH₂ on the same side of the row", "Si(100)-(2×1), with one OH and one H on each dimer, and every OH on the same side of the row", "α-cristobalite SiO₂(101) with 4.9 NH₂ per nm²"], "about": "Plane-wave PAW DFT on slabs in VASP 6.6.1, with no zero-point terms. A learned potential proposed the structures, r²SCAN+rVV10 converged them, and any other method is a single point on those. This sort of step missed our check against measurements. Against 4 measured apparent activation energies, of silanes with silica's OH and of water with Al–CH₃, with zero-point terms added, r²SCAN+rVV10 was off by 0.27 eV on average (31% of their mean size), and too low in 2. On the same structures the error was 0.26 eV (30%) in HSE06-D3(BJ), 0.28 eV (33%) in rev-vdW-DF2, 0.48 eV (56%) in RPBE. Of 5 differences over 0.3 eV between those cases, r²SCAN+rVV10 had the right sign in 3, and was off by 0.45 eV (55%) on average. One reference was measured in supercritical CO₂, and one is our slope through two measured rates. No barrier of a metal precursor, or on a nitride, was checked. As a rough test of energies, one molecule's ligand exchanges in r²SCAN+rVV10 released this share of a whole cycle's measured heat, which includes the film's condensation: 72% for Al₂O₃. These checks, and any counts of repeated searches, are from calculations in our DFT code, another code. On our DFT code's structures for 81 cases, VASP's barriers and energies differed from that code's by a mean 0.016 eV in r²SCAN+rVV10 (1.4% of their mean size), by 0.009 eV or less in HSE06-D3(BJ) and RPBE (under 1%), and by 0.031 eV in rev-vdW-DF2 (3%). In the 38 quickest of 64 cases that were repeated whole, r²SCAN+rVV10's values differed by a median 0.013 eV (1%). But three of those searches ended with another path or site, and had values up to fourfold, or 1.5 eV, apart. RPBE has no dispersion term, so can put a state that dispersion binds, as it does a large adsorbed molecule, far too high. The methods' agreement is therefore also counted without it. A value “on a cluster” is a hybrid's on the slab, corrected to the named method on a cluster that is cut from it, and so isn't independent of that hybrid's."}, {"for": ["Si(111), with one H on each top Si atom"], "about": "Plane-wave PAW DFT on slabs in VASP 6.6.1, with no zero-point terms. A learned potential proposed the structures, r²SCAN+rVV10 converged them, and any other method is a single point on those. This sort of step hasn't been checked against measurements. Where 17 of our saddles' energies from the gas were set against experiments, mostly for small molecules on silicon and metals, r²SCAN+rVV10 was off by 0.38 eV on average (70% of their mean size), and too low in 16. On the same structures the error was 0.30 eV (55%) in rev-vdW-DF2, 0.28 eV (51%) in RPBE. These checks, and any counts of repeated searches, are from calculations in our DFT code, another code. On our DFT code's structures for 81 cases, VASP's barriers and energies differed from that code's by a mean 0.016 eV in r²SCAN+rVV10 (1.4% of their mean size), by 0.009 eV or less in HSE06-D3(BJ) and RPBE (under 1%), and by 0.031 eV in rev-vdW-DF2 (3%). In the 38 quickest of 64 cases that were repeated whole, r²SCAN+rVV10's values differed by a median 0.013 eV (1%). But three of those searches ended with another path or site, and had values up to fourfold, or 1.5 eV, apart. RPBE has no dispersion term, so can put a state that dispersion binds, as it does a large adsorbed molecule, far too high. The methods' agreement is therefore also counted without it."}, {"for": ["amorphous InGaZnO₄ with 6.9 OH per nm²", "amorphous SiO₂ with 4.1 OH per nm²"], "about": "Plane-wave PAW DFT on slabs in VASP 6.6.1, with no zero-point terms. A learned potential proposed the structures, r²SCAN+rVV10 converged them, and any other method is a single point on those. This sort of step missed our check against measurements. Against 4 measured apparent activation energies, of silanes with silica's OH and of water with Al–CH₃, with zero-point terms added, r²SCAN+rVV10 was off by 0.27 eV on average (31% of their mean size), and too low in 2. On the same structures the error was 0.26 eV (30%) in HSE06-D3(BJ), 0.28 eV (33%) in rev-vdW-DF2, 0.48 eV (56%) in RPBE. Of 5 differences over 0.3 eV between those cases, r²SCAN+rVV10 had the right sign in 3, and was off by 0.45 eV (55%) on average. One reference was measured in supercritical CO₂, and one is our slope through two measured rates. No barrier of a metal precursor, or on a nitride, was checked. As a rough test of energies, one molecule's ligand exchanges in r²SCAN+rVV10 released this share of a whole cycle's measured heat, which includes the film's condensation: 72% for Al₂O₃. These checks, and any counts of repeated searches, are from calculations in our DFT code, another code. On our DFT code's structures for 81 cases, VASP's barriers and energies differed from that code's by a mean 0.016 eV in r²SCAN+rVV10 (1.4% of their mean size), by 0.009 eV or less in HSE06-D3(BJ) and RPBE (under 1%), and by 0.031 eV in rev-vdW-DF2 (3%). In the 38 quickest of 64 cases that were repeated whole, r²SCAN+rVV10's values differed by a median 0.013 eV (1%). But three of those searches ended with another path or site, and had values up to fourfold, or 1.5 eV, apart. RPBE has no dispersion term, so can put a state that dispersion binds, as it does a large adsorbed molecule, far too high. The methods' agreement is therefore also counted without it."}], "members": [{"member": "Si(100)-(2×1), with one NH₂ and one H on each dimer, and every NH₂ on the same side of the row", "r²SCAN+rVV10": -0.65, "HSE06-D3(BJ)": -0.79, "rev-vdW-DF2": -0.6, "RPBE": 0.21, "ωB97M-V on a cluster": -0.78}, {"member": "Si(100)-(2×1), with one OH and one H on each dimer, and every OH on the same side of the row", "note": "Its own record lists a doubt.", "r²SCAN+rVV10": -1.79, "HSE06-D3(BJ)": -1.92, "rev-vdW-DF2": -1.72, "RPBE": -0.88}, {"member": "Si(111), with one H on each top Si atom", "r²SCAN+rVV10": -0.09, "HSE06-D3(BJ)": -0.41, "rev-vdW-DF2": -0.14, "RPBE": 0.8}, {"member": "amorphous InGaZnO₄ with 6.9 OH per nm²", "note": "Its own record lists a doubt. It lies at whichever site of one amorphous patch its own search chose, so a difference from another member can be that of their sites.", "r²SCAN+rVV10": -2.65, "HSE06-D3(BJ)": -2.59, "rev-vdW-DF2": -2.35, "RPBE": -0.85}, {"member": "amorphous SiO₂ with 4.1 OH per nm²", "note": "Its own record lists a doubt. Its barrier is out of a deeper well, in which a bond has already changed. It lies at whichever site of one amorphous patch its own search chose, so a difference from another member can be that of their sites.", "r²SCAN+rVV10": -2.04, "HSE06-D3(BJ)": -2.13, "rev-vdW-DF2": -1.95, "RPBE": -1.14}, {"member": "α-cristobalite SiO₂(101) with 4.9 NH₂ per nm²", "note": "In RPBE another of its products lies lower.", "r²SCAN+rVV10": -0.77, "HSE06-D3(BJ)": -0.89, "rev-vdW-DF2": -0.65, "RPBE": 0.29}], "agreement": {"margin": 0.03, "all methods but RPBE and ωB97M-V on a cluster": {"on_each_member's_sign": {"agree": 6, "disagree": 0}, "on_each_pair's_order": {"agree": 15, "disagree": 0}}, "all methods": {"on_each_member's_sign": {"agree": 3, "disagree": 3}, "on_each_pair's_order": {"agree": 12, "disagree": 2, "too_close_to_tell": 1}}, "HSE06-D3(BJ) against r²SCAN+rVV10": {"on_each_member's_sign": {"agree": 6, "disagree": 0}, "on_each_pair's_order": {"agree": 15, "disagree": 0}, "mean_difference": -0.123, "mean_absolute_difference_as_percent_of_the_mean_size": 10.8, "mean_absolute_difference_in_changes_between_members_as_percent_of_their_mean_size": 11.5}, "rev-vdW-DF2 against r²SCAN+rVV10": {"on_each_member's_sign": {"agree": 6, "disagree": 0}, "on_each_pair's_order": {"agree": 15, "disagree": 0}, "mean_difference": 0.0967, "mean_absolute_difference_as_percent_of_the_mean_size": 8.5, "mean_absolute_difference_in_changes_between_members_as_percent_of_their_mean_size": 11.0}, "RPBE against r²SCAN+rVV10": {"on_each_member's_sign": {"agree": 3, "disagree": 3}, "on_each_pair's_order": {"agree": 12, "disagree": 2, "too_close_to_tell": 1}, "mean_difference": 1.07, "mean_absolute_difference_as_percent_of_the_mean_size": 80.4, "mean_absolute_difference_in_changes_between_members_as_percent_of_their_mean_size": 29.0}}}]}